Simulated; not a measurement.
{"formula": "Cu2InF8", "space_group": "I422", "property": "electric field gradients and quadrupole couplings", "method": {"name": "r²SCAN", "program": "dft", "known_error": "In our tests on 74 crystals, none a known magnet or with a U, 83 quadrupole couplings lay typically 10% from the measured ones, but small ones can be far off, and in four salts with nearly degenerate d orbitals Fe's Mössbauer splittings were mostly 1.6 to 3 times too large."}, "notes": ["The gradients are for atoms at rest. Vzz is the tensor's principal value of largest size. A coupling is the size of eQVzz/h, for the isotope's tabulated quadrupole moment Q (Stone, IAEA, INDC(NDS)-0833, 2021).", "Spin–orbit coupling is left out, which can move the gradients at and beside In. In our tests it moved some heavy elements' by next to nothing, and Bi's in Bi₂Se₃ by over half.", "The gradients are those of the magnetic state, whose order, uneven filling of the orbitals or slight distortion can give a site a gradient or an asymmetry that the structure's symmetry forbids. Where it makes a site's atoms differ, the largest is given. An NQR line leaves out the hyperfine field of that order, which would split it.", "The remaining notes are on the crystal's structure and ground state.", "Without a U, r²SCAN can turn an insulating oxide or halide with moments into a metal.", "r²SCAN can give a metal moments that are too large, or that the real one lacks, and can choose the wrong order."], "caution": "Some of these results are doubtful; see the notes after them.", "structure": {"cell": {"a": 5.256, "c": 9.776}, "sites": [["Cu", "4d", 0, 0.5, 0.25], ["In", "2a", 0, 0, 0], ["F", "16k", 0.1618, 0.3088, 0.8785]], "relaxed_in": "r²SCAN", "starting_structure": "a calculated one from the Alexandria database"}, "values": {"sites": {"Cu": {"Vzz_1e21_V_per_m2": -20.2, "asymmetry": 0.03, "Vzz_axis": "at right angles to c", "isotope": "63Cu", "quadrupole_coupling_size_MHz": 107, "highest_NQR_line_MHz": 53.6}, "In": {"Vzz_1e21_V_per_m2": 2.62, "asymmetry": 0.0, "isotope": "115In", "quadrupole_coupling_size_MHz": 48.9, "highest_NQR_line_MHz": 8.15}, "F": {"Vzz_1e21_V_per_m2": 15.4, "asymmetry": 0.37}}}, "ground_state": {"method": "r²SCAN", "program": "dft", "energy_above_hull_meV_per_atom": 93, "magnetic_order": "ferromagnetic"}, "notes_on_the_results": {"notes": ["Among the atoms of Cu, Vzz lies along 2 different directions.", "By Löwdin's projections, Cu's d orbitals hold 9.07 electrons, and dxy + dx²−y² − (dxz + dyz)/2 − dz² is −0.82, with z along the axis of Vzz. These counts move charge from anions to cations, so they compare only between sites with like neighbours, and to about 0.03 electron. A positive imbalance makes Vzz more positive, but uneven p orbitals, which aren't counted, often outweigh it.", "At In and F, a coarser mesh of k-points may change the gradient by up to a quarter, or by 0.04 × 10²¹ V/m² where it is small.", "The remaining notes are on the crystal's structure and ground state.", "The ground state's Fermi level lies about 0.3 eV above a gap of about 0.3 eV, with 1 electron between them for every 11 atoms, and about 0.3 eV below a gap of about 0.8 eV, with 1 hole between them for every 11 atoms."]}, "run_times": {"this_property": ["r²SCAN single point with electric field gradients, 2 runs (11 atoms, spin-polarised): 27 s (800 k-points) and 41 s (1,600 k-points) on 16 vCPUs (AMD EPYC).", "r²SCAN single point (11 atoms, 1,024 k-points, spin-polarised): 45 s on 16 vCPUs (AMD EPYC).", "Together these used 30 vCPU-minutes."]}}